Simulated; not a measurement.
{"formula": "HfZn2", "space_group": "Fd-3m", "property": "magnetic moments under pressure", "method": {"name": "r²SCAN, from cells of slightly less and more volume with the shape and atoms relaxed, at 0 K", "program": "dft", "known_error": "In our tests of r²SCAN on three strongly magnetic metals, the net moment's fall with pressure was within 12% of the measured one in two of them, but three times too small in YFe₂, and in 29 crystals whose d ln m/d ln V was 1 or more, another meta-GGA found no magnetic order in half, and typically differed by a factor of two in the rest."}, "notes": ["The values leave out spin–orbit coupling.", "The remaining notes are on the crystal's structure and ground state.", "r²SCAN can give a metal moments that are too large, or that the real one lacks, and can choose the wrong order."], "values": {"log_moment_slope_with_log_volume": 0.42, "hydrostatic_bulk_modulus_GPa": 122}, "structure": {"origin_choice": 2, "cell": {"a": 7.287}, "sites": [["Hf", "8a", 0.125, 0.125, 0.125], ["Zn", "16d", 0.5, 0.5, 0.5]], "relaxed_in": "r²SCAN", "starting_structure": "a measured one from the Crystallography Open Database"}, "ground_state": {"method": "r²SCAN", "program": "dft", "energy_above_hull_meV_per_atom": 0, "magnetic_order": "ferromagnetic"}, "notes_on_the_results": {"notes": ["With 2% less and more volume (steps of 0.02 in ln V), and the shape and atoms relaxed, in the same magnetic order, the pressure changes by +2.55 and −2.34 GPa, which is a bulk modulus of 122 GPa.", "The integral of the spin density's size, which is 0.36 μB per atom, changes by −0.88% when squeezed and by +0.80% when stretched, so d ln m/d ln V is 0.42. The net moment changes by −0.009 and +0.008 μB per formula unit."]}, "run_times": {"this_property": ["r²SCAN relaxation in a fixed cell, 3 runs (6 atoms, 1,024 k-points, spin-polarised, 1 step): 8 to 24 s each on 16 vCPUs, summing to 45 s."]}}